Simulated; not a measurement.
{"formula": "Ho(OH)2Cl", "space_group": "P2_1/m", "property": "effective masses", "method": {"name": "r²SCAN+rVV10 without spin–orbit coupling or phonons, as the bare bands' conductivity masses, averaged over each edge's carriers at 300 K", "program": "Our DFT code and BoltzTraP2 26.3.1", "known_error": "We have no test with 4f electrons in the core, and in our tests against HSE06 with spin–orbit coupling, r²SCAN's mean masses were 8% off for the electrons of 12 semiconductors and 13% off for the holes of nine, which were mostly too light."}, "notes": ["The layers lie in the ab plane.", "A carrier's mass is the harmonic mean over directions.", "The distance to the next band is the least at one k-point, among the states within 0.1 eV of the edge.", "Real 4f levels, which are left out, can lie within the gap, and then take the place of a band edge.", "The remaining notes are on the crystal's structure and ground state.", "Ho is calculated as trivalent, with its 4f electrons held in the core, so their moment and levels are left out. Its PAW file is pslibrary's, regenerated with an added f projector that was set by agreement with VASP.", "The gap in r²SCAN+rVV10 is usually too narrow, but the 4f levels that are left out, above all Pr's and Tb's, can really lie inside a wide gap, and make the real one narrower still."], "structure": {"cell": {"a": 6.112, "b": 3.578, "c": 6.561, "beta": 106.97}, "sites": [["Ho", "2e", 0.2132, 0.25, 0.3863], ["O", "2e", 0.0506, 0.25, 0.6614], ["O", "2e", 0.6039, 0.25, 0.4095], ["H", "2e", 0.1496, 0.25, 0.8067], ["H", "2e", 0.6236, 0.25, 0.2683], ["Cl", "2e", 0.7321, 0.25, 0.9297]], "relaxed_in": "r²SCAN+rVV10", "starting_structure": "a measured one from the Crystallography Open Database"}, "values": {"electron_mass_mₑ": 0.99, "electron_masses_by_direction_mₑ": {"at 7° from [101]": 0.78, "along b": 0.83, "at 11° from [10−1]": 1.8}, "electron_mass_within_layers_mₑ": 1.1, "electron_density_of_states_mass_mₑ": 1.0, "effective_density_of_conduction_states_at_300_K_per_cm3": 2.6e+19, "conduction_bottom_at": "Γ", "distance_to_the_next_conduction_band_eV": 0.79, "hole_mass_mₑ": 1.6, "hole_masses_by_direction_mₑ": {"at 6° from a": 0.74, "along b": 3.5, "at 6° from the normal to the ab plane": 3.6}, "hole_mass_within_layers_mₑ": 1.2, "hole_density_of_states_mass_mₑ": 2.1, "effective_density_of_valence_states_at_300_K_per_cm3": 7.4e+19, "valence_top_at": "Γ", "distance_to_the_next_valence_band_eV": 0.12}, "ground_state": {"method": "r²SCAN+rVV10", "program": "our DFT code", "energy_above_hull_meV_per_atom": 0, "magnetic_order_without_4f_moments": "none"}, "run_times": {"this_property": ["Our DFT code, r²SCAN+rVV10 single point with band energies, 5 runs (12 atoms, 72 k-points): from 6 s (bands at 113 k-points) to 8 s (bands at 320 k-points) on 16 vCPUs (AMD EPYC), summing to 36 s.", "BoltzTraP2, band interpolation and Boltzmann transport (12 atoms, 3 bands, 633 irreducible k-points): 7 s on 4 vCPUs (AMD EPYC).", "Together these used 10 vCPU-minutes."]}}